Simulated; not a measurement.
{"formula": "UPuFeIr", "space_group": "F-43m", "property": "optical response and colour of a metal", "method": {"name": "r²SCAN", "program": "dft", "known_error": "In our tests on 21 metals, its reflectance near 633 nm missed the measured one by 4 percentage points in the median, but by 19 to 28 in copper, TiN and AuAl₂, and in an earlier test by 38 in VN."}, "notes": ["The spectrum is that of independent particles, without local fields or spin–orbit coupling. The free electrons' damping isn't calculated, but taken as 0.1 eV. The transitions between bands are smeared by 0.1 eV, and their lifetimes, which would smooth peaks and dips, are left out.", "A reflectance is a flat surface's at normal incidence, and the colour is that of its mirror reflection in daylight. They and ε are means over polarisations. The film is free-standing and has that mean ε, and the sunlight is AM1.5G. The sphere is far smaller than the wavelength, and a value for a range is a mean over photon energy.", "The lowest plasmon is taken as the first energy at which ε₁ rises through zero with an ε₂ under 2, or under 5 if that zero is sharp. The strongest peak of energy loss can lie far higher. Over 8 eV ε₁ often grazes zero, so the plasmon can be many eV wide, and another zero could have counted. Its energy hasn't been tested against measurement.", "The remaining notes are on the crystal's structure and ground state.", "r²SCAN puts the magnetic metals Cr, Fe and Co too low in energy beside many of their compounds, so one that has been made can seem unstable, most of all where that element is among its competing phases.", "A partly filled 5f shell has several states in r²SCAN, and a calculation can end in one that is up to 0.1 eV per atom above the lowest, with another gap and another ranking of the magnetic orders. In our tests, r²SCAN's volumes for metals with moments on uranium, plutonium or americium ran from 6% too small to 15% too large.", "The ground state's moments on uranium and plutonium are the spins alone, without the orbital moments that spin–orbit coupling brings. The real moments on uranium and plutonium, and their order, may be quite different, and in many such metals they vanish.", "r²SCAN can give a metal moments that are too large, or that the real one lacks, and can choose the wrong order."], "caution": "The crystal's structure or ground state is in some doubt; see the notes after the results.", "values": {"unscreened_plasma_energy_of_free_electrons_eV": 3.17, "lowest_plasmon_eV": 14.78, "interband_onset_eV": null, "reflectance_percent": {"450 nm": 58, "550 nm": 68, "633 nm": 68, "650 nm": 68}, "permittivity_at_633_nm": {"ε1": -3.0, "ε2": 51}, "interband_ε2": {"0.5 eV": 49, "0.75 eV": 46, "1 eV": 53, "1.25 eV": 61, "1.5 eV": 53, "2 eV": 49, "3 eV": 19, "5 eV": 14}, "plasmonic_quality_−ε1/ε2_at_633_nm": 0.06, "colour_CIELAB": {"L*": 86, "a*": -1, "b*": 7, "C*": 7}, "sunlight_absorbed_by_an_opaque_piece_percent": 35, "daylight_through_a_10_nm_film_percent": 10, "absorption_of_a_small_sphere_in_water_um2_per_um3": {"400 to 700 nm": 10, "700 to 1350 nm": 2.3}, "mean_interband_ε2_from_800_to_2500_nm": 52}, "structure": {"cell": {"a": 6.514}, "sites": [["U", "4a", 0, 0, 0], ["Pu", "4c", 0.25, 0.25, 0.25], ["Fe", "4b", 0.5, 0.5, 0.5], ["Ir", "4d", 0.75, 0.75, 0.75]], "relaxed_in": "r²SCAN", "starting_structure": "a calculated one from the Alexandria database"}, "ground_state": {"method": "r²SCAN", "program": "dft", "energy_above_hull_meV_per_atom": 54, "magnetic_order": "ferrimagnetic"}, "notes_on_the_results": {"notes": ["The mean ε₁ first rises through zero at 0.44 eV, but with an ε₂ of 67 that is too damped to count as a plasmon. The lowest zero that is sharp, or has little loss, is the plasmon at 14.78 eV.", "Up to 8 eV, the mean ε₂ of the transitions between bands has a local peak of 62 at 1.2 eV. It is already over 1 at 0.3 eV, the lowest energy that is looked at, so no onset is given. A clear window, in which it stays under 1 just above the plasmon, is looked for only where the plasmon lies under 5 eV.", "The absorption of a small sphere of it in water has no strong, clear peak between 0.5 and 5 eV, but rises to 37 μm² per μm³ by 5 eV. The sphere's plasmon needs ε₁ near −3.5 and a small ε₂.", "These are the figures of the magnetic order that is given, and can change much with that order. The plasma energy and colour can be far off if the moments are false. Correlation, which makes the electrons of a narrow f band heavier, is left out, so the real plasma energies are probably lower. r²SCAN misplaces the f levels of uranium and Pu, so the transitions from or to them are unreliable.", "The remaining notes are on the crystal's structure and ground state.", "DFT can miss strong correlation in the 5f bands of uranium and plutonium, so the real states at the Fermi level may be quite different."]}, "run_times": {"this_property": ["r²SCAN single point with independent-particle optics (4 atoms, 15×15×15 k-mesh, 56 empty bands, k·p interpolation between the k-points, spin-polarised): 12 min on 4 vCPUs (Intel Xeon)."]}}